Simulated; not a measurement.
{"series": "recombinative desorption, as the face changes (reaction: C₂H₅* + H* → C₂H₆(g); crystal: GaN; cover of the other sites: H)", "what_changes": "the face", "about": "These values are gathered from the members' own records, and the series may have further members that aren't given here. A pair of members is compared in the methods that have both. The methods disagree on it if two put it in opposite orders, each by more than any stated margin, and it's otherwise too close to tell if one is within that margin. Signs are counted likewise. A percentage is null where the mean size is within the margin. Agreement between methods doesn't show that they're right.", "quantities": [{"quantity": "the barrier from the lowest earlier minimum on the surface to the saddle, in eV", "methods_and_checks": ["Plane-wave PAW DFT on slabs in the DFT code, with no zero-point terms. A learned potential proposed the structures, r²SCAN+rVV10 converged them, and any other method is a single point on those. This sort of step missed our check against measurements. Against 6 measured barriers to the desorption of H₂ from Si, Ge and diamond, and of HCl and HBr from Ge, with zero-point terms added and the lowest of our mechanisms for each, r²SCAN+rVV10 was off by 0.33 eV on average (15% of their mean size), and too high in 4. On the same structures the error was 0.34 eV (15%) in HSE06-D3(BJ), 0.43 eV (19%) in rev-vdW-DF2, 0.49 eV (21%) in RPBE. Of 8 differences over 0.3 eV between those cases, r²SCAN+rVV10 had the right sign in 8, and was off by 0.63 eV (39%) on average. Most of the references rest on desorption peaks with an assumed prefactor, and are uncertain by about 15%. The largest misses, on diamond, are each for one mechanism. RPBE has no dispersion term, so can put a state that dispersion binds, as it does a large adsorbed molecule, far too high. The methods' agreement is therefore also counted without it."], "members": [{"member": "(000-1), at two neighbouring top atoms (N–C₂H₅ and N–H), with one top atom in four uncovered", "note": "Its own record lists a doubt. The program warned of one of its states in rev-vdW-DF2 and RPBE.", "r²SCAN+rVV10": 3.81, "HSE06-D3(BJ)": 4.14, "rev-vdW-DF2": 3.86, "RPBE": 3.51}, {"member": "(0001), at two neighbouring top atoms (Ga–C₂H₅ and Ga–H), with one top atom in four uncovered", "r²SCAN+rVV10": 2.48, "HSE06-D3(BJ)": 2.57, "rev-vdW-DF2": 2.24, "RPBE": 2.21}, {"member": "(0001)-2×2 with N adatoms, at an adatom and the nearest rest atom (N–C₂H₅ and Ga–H)", "r²SCAN+rVV10": 3.76, "HSE06-D3(BJ)": 4.05, "rev-vdW-DF2": 3.74, "RPBE": 3.59}], "agreement": {"margin": 0.03, "all methods but RPBE": {"on_each_member's_sign": {"agree": 3, "disagree": 0}, "on_each_pair's_order": {"agree": 3, "disagree": 0}}, "all methods": {"on_each_member's_sign": {"agree": 3, "disagree": 0}, "on_each_pair's_order": {"agree": 2, "disagree": 1}}, "HSE06-D3(BJ) against r²SCAN+rVV10": {"on_each_member's_sign": {"agree": 3, "disagree": 0}, "on_each_pair's_order": {"agree": 3, "disagree": 0}, "mean_difference": 0.237, "mean_absolute_difference_as_percent_of_the_mean_size": 7.1, "mean_absolute_difference_in_changes_between_members_as_percent_of_their_mean_size": 18.0}, "rev-vdW-DF2 against r²SCAN+rVV10": {"on_each_member's_sign": {"agree": 3, "disagree": 0}, "on_each_pair's_order": {"agree": 3, "disagree": 0}, "mean_difference": -0.07, "mean_absolute_difference_as_percent_of_the_mean_size": 3.1, "mean_absolute_difference_in_changes_between_members_as_percent_of_their_mean_size": 21.8}, "RPBE against r²SCAN+rVV10": {"on_each_member's_sign": {"agree": 3, "disagree": 0}, "on_each_pair's_order": {"agree": 2, "disagree": 1}, "mean_difference": -0.247, "mean_absolute_difference_as_percent_of_the_mean_size": 7.4, "mean_absolute_difference_in_changes_between_members_as_percent_of_their_mean_size": 9.8}}}, {"quantity": "the largest rise on the whole way from the reactants to the products, any desorption included, in eV", "methods_and_checks": ["Plane-wave PAW DFT on slabs in the DFT code, with no zero-point terms. A learned potential proposed the structures, r²SCAN+rVV10 converged them, and any other method is a single point on those. This sort of step missed our check against measurements. Against 6 measured barriers to the desorption of H₂ from Si, Ge and diamond, and of HCl and HBr from Ge, with zero-point terms added and the lowest of our mechanisms for each, r²SCAN+rVV10 was off by 0.33 eV on average (15% of their mean size), and too high in 4. On the same structures the error was 0.34 eV (15%) in HSE06-D3(BJ), 0.43 eV (19%) in rev-vdW-DF2, 0.49 eV (21%) in RPBE. Of 8 differences over 0.3 eV between those cases, r²SCAN+rVV10 had the right sign in 8, and was off by 0.63 eV (39%) on average. Most of the references rest on desorption peaks with an assumed prefactor, and are uncertain by about 15%. The largest misses, on diamond, are each for one mechanism. RPBE has no dispersion term, so can put a state that dispersion binds, as it does a large adsorbed molecule, far too high. The methods' agreement is therefore also counted without it."], "members": [{"member": "(000-1), at two neighbouring top atoms (N–C₂H₅ and N–H), with one top atom in four uncovered", "note": "Its own record lists a doubt.", "r²SCAN+rVV10": 3.83, "HSE06-D3(BJ)": 4.2, "rev-vdW-DF2": 3.92, "RPBE": 3.51}, {"member": "(0001), at two neighbouring top atoms (Ga–C₂H₅ and Ga–H), with one top atom in four uncovered", "r²SCAN+rVV10": 2.48, "HSE06-D3(BJ)": 2.57, "rev-vdW-DF2": 2.24, "RPBE": 2.21}, {"member": "(0001)-2×2 with N adatoms, at an adatom and the nearest rest atom (N–C₂H₅ and Ga–H)", "r²SCAN+rVV10": 3.76, "HSE06-D3(BJ)": 4.05, "rev-vdW-DF2": 3.74, "RPBE": 3.59}], "agreement": {"margin": 0.03, "all methods but RPBE": {"on_each_member's_sign": {"agree": 3, "disagree": 0}, "on_each_pair's_order": {"agree": 3, "disagree": 0}}, "all methods": {"on_each_member's_sign": {"agree": 3, "disagree": 0}, "on_each_pair's_order": {"agree": 2, "disagree": 1}}, "HSE06-D3(BJ) against r²SCAN+rVV10": {"on_each_member's_sign": {"agree": 3, "disagree": 0}, "on_each_pair's_order": {"agree": 3, "disagree": 0}, "mean_difference": 0.25, "mean_absolute_difference_as_percent_of_the_mean_size": 7.4, "mean_absolute_difference_in_changes_between_members_as_percent_of_their_mean_size": 20.7}, "rev-vdW-DF2 against r²SCAN+rVV10": {"on_each_member's_sign": {"agree": 3, "disagree": 0}, "on_each_pair's_order": {"agree": 3, "disagree": 0}, "mean_difference": -0.0567, "mean_absolute_difference_as_percent_of_the_mean_size": 3.5, "mean_absolute_difference_in_changes_between_members_as_percent_of_their_mean_size": 24.4}, "RPBE against r²SCAN+rVV10": {"on_each_member's_sign": {"agree": 3, "disagree": 0}, "on_each_pair's_order": {"agree": 2, "disagree": 1}, "mean_difference": -0.253, "mean_absolute_difference_as_percent_of_the_mean_size": 7.5, "mean_absolute_difference_in_changes_between_members_as_percent_of_their_mean_size": 11.1}}}, {"quantity": "the reaction energy, in eV", "methods_and_checks": ["Plane-wave PAW DFT on slabs in the DFT code, with no zero-point terms. A learned potential proposed the structures, r²SCAN+rVV10 converged them, and any other method is a single point on those. This sort of step missed our check against measurements. Against 6 measured barriers to the desorption of H₂ from Si, Ge and diamond, and of HCl and HBr from Ge, with zero-point terms added and the lowest of our mechanisms for each, r²SCAN+rVV10 was off by 0.33 eV on average (15% of their mean size), and too high in 4. On the same structures the error was 0.34 eV (15%) in HSE06-D3(BJ), 0.43 eV (19%) in rev-vdW-DF2, 0.49 eV (21%) in RPBE. Of 8 differences over 0.3 eV between those cases, r²SCAN+rVV10 had the right sign in 8, and was off by 0.63 eV (39%) on average. Most of the references rest on desorption peaks with an assumed prefactor, and are uncertain by about 15%. The largest misses, on diamond, are each for one mechanism. RPBE has no dispersion term, so can put a state that dispersion binds, as it does a large adsorbed molecule, far too high. The methods' agreement is therefore also counted without it."], "members": [{"member": "(000-1), at two neighbouring top atoms (N–C₂H₅ and N–H), with one top atom in four uncovered", "note": "Its own record lists a doubt.", "r²SCAN+rVV10": 3.83, "HSE06-D3(BJ)": 4.2, "rev-vdW-DF2": 3.92, "RPBE": 3.04}, {"member": "(0001), at two neighbouring top atoms (Ga–C₂H₅ and Ga–H), with one top atom in four uncovered", "r²SCAN+rVV10": 2.2, "HSE06-D3(BJ)": 2.37, "rev-vdW-DF2": 1.99, "RPBE": 1.18}, {"member": "(0001)-2×2 with N adatoms, at an adatom and the nearest rest atom (N–C₂H₅ and Ga–H)", "r²SCAN+rVV10": 2.2, "HSE06-D3(BJ)": 2.3, "rev-vdW-DF2": 2.07, "RPBE": 1.43}], "agreement": {"margin": 0.03, "all methods but RPBE": {"on_each_member's_sign": {"agree": 3, "disagree": 0}, "on_each_pair's_order": {"agree": 2, "disagree": 1}}, "all methods": {"on_each_member's_sign": {"agree": 3, "disagree": 0}, "on_each_pair's_order": {"agree": 2, "disagree": 1}}, "HSE06-D3(BJ) against r²SCAN+rVV10": {"on_each_member's_sign": {"agree": 3, "disagree": 0}, "on_each_pair's_order": {"agree": 2, "disagree": 0, "too_close_to_tell": 1}, "mean_difference": 0.213, "mean_absolute_difference_as_percent_of_the_mean_size": 7.8, "mean_absolute_difference_in_changes_between_members_as_percent_of_their_mean_size": 16.6}, "rev-vdW-DF2 against r²SCAN+rVV10": {"on_each_member's_sign": {"agree": 3, "disagree": 0}, "on_each_pair's_order": {"agree": 2, "disagree": 0, "too_close_to_tell": 1}, "mean_difference": -0.0833, "mean_absolute_difference_as_percent_of_the_mean_size": 5.2, "mean_absolute_difference_in_changes_between_members_as_percent_of_their_mean_size": 18.4}, "RPBE against r²SCAN+rVV10": {"on_each_member's_sign": {"agree": 3, "disagree": 0}, "on_each_pair's_order": {"agree": 2, "disagree": 0, "too_close_to_tell": 1}, "mean_difference": -0.86, "mean_absolute_difference_as_percent_of_the_mean_size": 31.3, "mean_absolute_difference_in_changes_between_members_as_percent_of_their_mean_size": 15.3}}}]}